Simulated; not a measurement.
{"what": "the Si 2p and O 1s XPS lines at a defect", "defect": "a vacancy of O", "place": "2.6 Å into the amorphous SiO₂ from interface 2, 4H-SiC(1-100) under SiO₂", "stack": "SiO₂ on 4H-SiC(1-100)", "series": ["XPS lines: the O vacancy in a stack of SiO₂ on 4H-SiC(1-100), by its depth at interface 2, 4H-SiC(1-100) under SiO₂"], "model": "The clean cell has 265 atoms and is 12.3 × 10.1 Å in the plane. It repeats 13 Å of 4H-SiC and 12 Å of amorphous SiO₂, with no vacuum. In the plane the 4H-SiC has r²SCAN's lattice constant (a = 3.078 Å). The film is one small, fully bonded network of about 2.2 g/cm³, which stands in for the glass. Interface 1 has seven Si–O, four C–Si and three C–O bonds to the film. Interface 2 has seven Si–O, five C–Si and two C–O bonds to the film. The cell is one of 48 networks that were annealed by switching bonds under a model of springs, with four H atoms on chosen sorts of site. The learned potential PET-MAD relaxed the lowest, and r²SCAN chose among eight for a low energy, a clean gap, a small field in the channel and a usual density. The cell was aged until 47 anneals and pushes with PET-MAD proposed nothing that r²SCAN put 0.01 eV lower. r²SCAN then relaxed its atoms and its period. A real interface has many local structures, and this is only one.", "method": "XPS binding energies by ΔSCF in VASP 6.6.1, with plane waves to 420 eV and PAW potentials, in the screened hybrid HSE06, the meta-GGA r²SCAN and the GGA PBEsol, each self-consistent. A binding energy is the total energy with one core electron taken from one atom, less the ground state's, with the atoms held. The valence electrons relax about the hole. The hole is spherical and has no spin, and the other core electrons are frozen, so there are no multiplets, spin–orbit splittings, satellites or widths. The structures were relaxed beforehand in our DFT code's HSE06. The runs have the one k-point (¼, ¼, ¼). The electron leaves the cell, and the hole's periodic images are removed by this study's own solution of Komsa and Pasquarello's model, with the layers' calculated optical permittivities. That leaves a lone hole at its nearest interface, with the thick layer on each side going on for ever, and with any layer of under 8.5 Å between them as it is. No layer has free carriers. The defect has the lowest form that a search found near its site, from starts that were built by rule or proposed by learned potentials. It's named as it was built, and its bonds show what it became. Only a few of the added and near atoms have a hole. Most near ones were picked for a bond to an added atom or for the largest change of their potential in our DFT code, so they aren't typical. Each charge has the spin that a search for lower electronic states found in our DFT code, and keeps it with the hole. Of the charges that stayed at the defect, those given are up to three that HSE06 has lowest as the Fermi level crosses the gap of 4H-SiC, with the one at its top, and the neutral one of a bare O vacancy. None under −4 was tried, and those over +4 only for some impurities and added protons. The defect's own images are removed by that model too, with static permittivities, and its cell is lined up with the clean stack at the far atoms. The PAW files are C, H, O and Si_GW. VASP's warning from BRMIX comes once, as a charged cell's run starts from neutral atoms' densities, and is harmless there. Where mixing didn't settle, a run went on by direct minimisation, and any error from FEXCP is that first try's.", "known_errors": "Against measurements, this study's HSE06 values (r²SCAN's at metals) were off on average by 0.32 eV (28.4%) in 55 shifts of atoms at interfaces or defects (with the right sign in 50 of the 51 of 0.3 eV or more), 0.33 eV (12.1%) in 16 shifts between layers (with the right sign in 16 of the 16 of 0.3 eV or more) and 0.42 eV (42% of a typical shift of 1 eV) in 38 lines counted from another element's or from a metal's Fermi level. Our marks are 25% with nine right signs in ten for each of the first two groups, and 0.5 eV for the third. By those, the first misses. Without GeO₂'s values, whose miss led us to change Ge's PAW file, the first group was 0.29 eV (26.6%) off, and the first misses. 49 more measured values have no calculated one. A measured peak's assignment to a bonding is itself often inferred, and some were measured on another shell, as Ga's and Ge's 3d. Of the shifts in the first two groups, Si's 36 were 0.20 eV (10.8%) off; O's 12 were 0.50 eV (32.1%) off. As a test of the frozen core, HSE06's shifts between gas molecules were set against all-electron ΔSCF in PySCF: Si 2p was, on average over 5 shifts, 0.26 eV (12%) too large; O 1s was, on average over 15 shifts, 0.02 eV (1%) off. In r²SCAN, a cell of twice the area moved six shifts in three clean stacks by up to 0.04 eV (4% of a shift of 1 eV), and a 4 × 4 mesh of k-points by up to 0.01. A shift between two layers includes this model's interface dipole. Its error can only be judged from the band offsets, which have the functional's own error too. Over this study's defects the size checks average 0.02, 0.03 and 0.07 eV at charges 0, ±1 and ±2 (about 9, 3 and 6% of the initial-state changes), though far-reaching forms have none. At ±3 and ±4, where few have one, the correction for the defect's images averages 0.4 eV (25%). No higher charge has one, so those are the least sure. ", "notes": ["No value is given where a run didn't converge or gave no result. That is so in HSE06 for Si175 in charge +2 and Si182 in charge +2.", "No value is given where the hole pulls an empty level under the filled ones, and draws electrons into it, which sudden photoemission need not do. That is so in r²SCAN and PBEsol for Si175 in charge +2, Si182 in charge +2 and O201 in charge +2."], "conventions": "A shift is positive where the binding energy is higher, and counts from a layer's mean line in the clean stack: Si 2p from that of the 4H-SiC and O 1s from that of the amorphous SiO₂. A mean line is that of the layer's regular inner atoms, with their mean initial state and the mean screening of up to three of them. A shift's initial-state part is that of the core's Kohn–Sham level in the ground state, and its final-state part is the rest, which comes from how the hole is screened. Each binding energy is calculated as a difference from the same line in a gas, and put on an absolute scale by the measured Si 2p at 107.3 eV in SiH₄ (as given in Ozaki, arXiv:1607.05544, 2016) and O 1s at 539.9 eV in H₂O (as given in Huang, J. Chem. Theory Comput., 20, 7990, 2024). A shift uses no measured value. The valence edge of 4H-SiC is its bulk's, at the layer's middle in the clean stack, in each functional's own bands, and a crystal's includes spin–orbit coupling. Its distance from this cell's last filled level is our DFT code's, with r²SCAN's for PBEsol. A measurement from the Fermi level is higher by that level's height over the edge. An IAO charge is an atom's charge in our DFT code's intrinsic atomic orbitals, in HSE06, without the hole. Atoms keep their numbers in the clean stack. A depth counts from the plane that divides two layers, which an interface's own atoms can lie on either side of. Both interfaces are 4H-SiC(1-100) under SiO₂. Added atoms follow the last. A change is an atom's binding energy with the defect, less its own in the clean stack. Places in Å count from the defect's centre, with z across the layers. A size check is what a cell of twice the area, relaxed again, would add to a line's initial-state part, going by the potential at that atom in our DFT code's HSE06. The values don't include it.", "mean_lines_of_the_clean_stack": [{"line": "Si 2p", "layer": "4H-SiC", "inner_atoms": 40, "of_which_a_hole_counts_in_the_mean": 1, "shift_eV": "the zero", "Si 2p binding energy from the valence edge of 4H-SiC, eV": {"HSE06": 99.23, "r²SCAN": 99.6, "PBEsol": 99.8}, "standard_deviation_of_their_initial_state_shifts_in_PBEsol_eV": 0.05, "slope_of_the_layer's_initial_state_shifts_along_z_in_PBEsol_eV_per_nm": 0.02, "part of the line that is screening by the other layers, in the continuum model, eV": 0.04}, {"line": "Si 2p", "layer": "amorphous SiO₂", "inner_atoms": 17, "of_which_a_hole_counts_in_the_mean": 3, "shift_eV": {"HSE06": 2.61, "r²SCAN": 2.68, "PBEsol": 2.49}, "Si 2p binding energy from the valence edge of 4H-SiC, eV": {"HSE06": 101.84, "r²SCAN": 102.28, "PBEsol": 102.3}, "standard_deviation_of_their_initial_state_shifts_in_PBEsol_eV": 0.27, "slope_of_the_layer's_initial_state_shifts_along_z_in_PBEsol_eV_per_nm": 0.3, "part of the line that is screening by the other layers, in the continuum model, eV": -0.21}, {"line": "O 1s", "layer": "amorphous SiO₂", "inner_atoms": 36, "of_which_a_hole_counts_in_the_mean": 3, "shift_eV": "the zero", "O 1s binding energy from the valence edge of 4H-SiC, eV": {"HSE06": 530.67, "r²SCAN": 531.18, "PBEsol": 531.44}, "standard_deviation_of_their_initial_state_shifts_in_PBEsol_eV": 0.18, "slope_of_the_layer's_initial_state_shifts_along_z_in_PBEsol_eV_per_nm": 0.3, "part of the line that is screening by the other layers, in the continuum model, eV": -0.16}], "the_same_atoms_in_the_clean_stack": [{"atom": "Si175", "place": "4.0 Å into the amorphous SiO₂ from interface 2", "bonds_angstrom": {"O258": 1.61, "O223": 1.612, "O201": 1.626, "O255": 1.65}, "iao_charge": 1.85, "Si 2p shift, eV": {"HSE06": 2.72, "r²SCAN": 2.79, "PBEsol": 2.59}, "parts_of_PBEsol's_shift_eV": {"initial_state": 1.13, "final_state": 1.46}}, {"atom": "Si182", "place": "1.5 Å into the amorphous SiO₂ from interface 2", "bonds_angstrom": {"O258": 1.597, "O243": 1.615, "O264": 1.643, "C5": 1.897}, "iao_charge": 1.67, "Si 2p shift, eV": {"HSE06": 1.77, "r²SCAN": 1.82, "PBEsol": 1.68}, "parts_of_PBEsol's_shift_eV": {"initial_state": 0.73, "final_state": 0.95}}, {"atom": "O201", "place": "3.8 Å into the amorphous SiO₂ from interface 2", "bonds_angstrom": {"Si175": 1.626, "Si191": 1.63}, "bond_angles_degrees": [151], "iao_charge": -0.92, "O 1s shift, eV": {"HSE06": -0.05, "r²SCAN": -0.05, "PBEsol": -0.05}, "parts_of_PBEsol's_shift_eV": {"initial_state": 0.0, "final_state": -0.05}}], "with_the_defect": [{"charge": "+2", "net_spin_moment_mu_B": 0, "Fermi levels at which our DFT code's HSE06 has it lowest of the charges that stayed at the defect, in eV over the valence edge of 4H-SiC where that layer comes nearest, in a gap of 3.13 eV": [0.0, 0.15], "place": "2.6 Å into the amorphous SiO₂ from interface 2", "atoms_with_a_hole": [{"atom": "Si175", "which": "2.1 Å from the defect's centre", "place": "4.4 Å into the amorphous SiO₂ from interface 2", "bonds_angstrom": {"O201": 1.564, "O255": 1.567, "O223": 1.567}, "bond_angles_degrees": [112, 120, 128], "iao_charge": 1.9, "size_check_eV": 0.05}, {"atom": "Si182", "which": "2.0 Å from the defect's centre", "place": "1.1 Å into the amorphous SiO₂ from interface 2", "bonds_angstrom": {"O243": 1.57, "O264": 1.59, "C5": 1.778}, "bond_angles_degrees": [114, 120, 127], "iao_charge": 1.63, "size_check_eV": 0.06}, {"atom": "O201", "which": "2.4 Å from the defect's centre", "place": "3.8 Å into the amorphous SiO₂ from interface 2", "bonds_angstrom": {"Si175": 1.564, "Si191": 1.702}, "bond_angles_degrees": [166], "iao_charge": -0.88, "O 1s shift, eV": {"HSE06": 2.35}, "change_eV": {"HSE06": 2.4}, "size_check_eV": 0.06}], "near_atoms_angstrom": {"Si182": [-1.24, 0.69, 1.44], "Si175": [0.85, -0.26, -1.87], "O223": [-0.71, -0.28, -1.97], "O264": [-0.3, 1.91, 1.05], "O201": [1.42, -1.56, -1.2], "O243": [-2.57, 0.63, 0.61], "O234": [2.45, -0.15, 1.33], "C5": [-0.97, -0.46, 2.77], "O255": [1.63, 1.04, -2.26], "O222": [-1.38, -2.95, 1.21], "Si196": [0.78, 2.77, 2.01], "C6": [2.18, -0.54, 2.73], "Si171": [-2.12, -0.19, -2.89], "Si191": [2.35, -2.7, -0.36], "O213": [1.85, -2.9, 1.16], "O248": [2.23, 2.59, 1.3], "Si18": [0.62, 0.14, 3.65]}, "PBEsol's initial-state changes of the near atoms' lines, with no hole, eV": {"Si182 2p": 2.11, "Si175 2p": 2.74, "O223 1s": 2.61, "O264 1s": 2.26, "O201 1s": 2.52, "O243 1s": 1.92, "O234 1s": 1.06, "C5 1s": 1.53, "O255 1s": 2.35, "O222 1s": 0.8, "Si196 2p": 1.24, "C6 1s": 0.89, "Si171 2p": 1.48, "Si191 2p": 1.36, "O213 1s": 1.01, "O248 1s": 0.89, "Si18 2p": 0.94}}, {"charge": "0", "net_spin_moment_mu_B": 0, "Fermi levels at which our DFT code's HSE06 has it lowest of the charges that stayed at the defect, in eV over the valence edge of 4H-SiC where that layer comes nearest, in a gap of 3.13 eV": [0.16, 3.13], "place": "2.6 Å into the amorphous SiO₂ from interface 2", "new_bonds_angstrom": {"Si175–Si182": 2.48}, "atoms_with_a_hole": [{"atom": "Si175", "which": "1.2 Å from the defect's centre", "place": "3.7 Å into the amorphous SiO₂ from interface 2", "bonds_angstrom": {"O223": 1.622, "O201": 1.641, "O255": 1.688, "Si182": 2.484}, "iao_charge": 1.44, "Si 2p shift, eV": {"HSE06": 1.98, "r²SCAN": 1.99, "PBEsol": 1.88}, "parts_of_PBEsol's_shift_eV": {"initial_state": 1.05, "final_state": 0.83}, "change_eV": {"HSE06": -0.74, "r²SCAN": -0.8, "PBEsol": -0.71}, "parts_of_PBEsol's_change_eV": {"initial_state": -0.08, "final_state": -0.63}, "size_check_eV": 0.02}, {"atom": "Si182", "which": "1.4 Å from the defect's centre", "place": "1.6 Å into the amorphous SiO₂ from interface 2", "bonds_angstrom": {"O243": 1.642, "O264": 1.655, "C5": 1.966, "Si175": 2.484}, "iao_charge": 1.17, "Si 2p shift, eV": {"HSE06": 1.3, "r²SCAN": 1.29, "PBEsol": 1.25}, "parts_of_PBEsol's_shift_eV": {"initial_state": 0.74, "final_state": 0.51}, "change_eV": {"HSE06": -0.47, "r²SCAN": -0.53, "PBEsol": -0.43}, "parts_of_PBEsol's_change_eV": {"initial_state": 0.01, "final_state": -0.44}, "size_check_eV": 0.02}, {"atom": "O201", "which": "2.2 Å from the defect's centre", "place": "3.5 Å into the amorphous SiO₂ from interface 2", "bonds_angstrom": {"Si191": 1.631, "Si175": 1.641}, "bond_angles_degrees": [157], "iao_charge": -0.92, "O 1s shift, eV": {"HSE06": -0.26, "r²SCAN": -0.26, "PBEsol": -0.27}, "parts_of_PBEsol's_shift_eV": {"initial_state": 0.05, "final_state": -0.32}, "change_eV": {"HSE06": -0.21, "r²SCAN": -0.21, "PBEsol": -0.22}, "parts_of_PBEsol's_change_eV": {"initial_state": 0.05, "final_state": -0.27}, "size_check_eV": 0.0}], "near_atoms_angstrom": {"Si175": [0.39, -0.13, -1.13], "Si182": [-0.87, 0.49, 0.91], "O201": [1.18, -1.56, -0.98], "O223": [-0.9, -0.47, -2.06], "O264": [-0.37, 2.05, 1.12], "O255": [1.35, 1.03, -1.9], "O243": [-2.47, 0.58, 0.55], "O234": [2.41, -0.14, 1.39], "C5": [-0.92, -0.43, 2.65], "Si191": [2.2, -2.65, -0.32], "O222": [-1.38, -2.97, 1.21], "Si196": [0.75, 2.8, 2.01], "C6": [2.18, -0.54, 2.79], "Si18": [0.59, 0.15, 3.62], "Si171": [-2.23, -0.27, -2.93], "O248": [2.24, 2.62, 1.34], "O213": [1.87, -2.94, 1.24]}, "PBEsol's initial-state changes of the near atoms' lines, with no hole, eV": {"Si175 2p": -0.08, "Si182 2p": 0.01, "O201 1s": 0.05, "O223 1s": 0.0, "O264 1s": 0.07, "O255 1s": 0.0, "O243 1s": 0.03, "O234 1s": 0.1, "C5 1s": 0.14, "Si191 2p": 0.0, "O222 1s": 0.04, "Si196 2p": 0.03, "C6 1s": -0.06, "Si18 2p": -0.07, "Si171 2p": -0.05, "O248 1s": -0.04, "O213 1s": -0.04}}], "agreement_of_the_functionals_on_the_changes": {"margin": 0.1, "all methods": {"on_each_atom's_sign": {"agree": 3, "disagree": 0}, "on_each_pair's_order": {"agree": 3, "disagree": 0}}, "r²SCAN against HSE06": {"on_each_atom's_sign": {"agree": 3, "disagree": 0}, "on_each_pair's_order": {"agree": 3, "disagree": 0}, "mean_difference": -0.04, "mean_absolute_difference_as_percent_of_the_mean_size": 8.5, "mean_absolute_difference_in_changes_between_atoms_as_percent_of_their_mean_size": 11.3}, "PBEsol against HSE06": {"on_each_atom's_sign": {"agree": 3, "disagree": 0}, "on_each_pair's_order": {"agree": 3, "disagree": 0}, "mean_difference": 0.02, "mean_absolute_difference_as_percent_of_the_mean_size": 5.6, "mean_absolute_difference_in_changes_between_atoms_as_percent_of_their_mean_size": 9.4}}, "median minutes for one hole on 32 CPUs, with each functional starting from the last one's orbitals": {"PBEsol": 2.8, "r²SCAN": 3.7, "HSE06": 17.4}, "run_times": ["single points of the ground state in VASP, in PBEsol, then r²SCAN, then HSE06, 3 runs (264 to 265 atoms): 1,565 to 2,223 s each on 32 vCPUs (AMD EPYC).", "single points with a core hole in VASP, in PBEsol, then r²SCAN, then HSE06, 16 runs (264 to 265 atoms): 948 to 4,293 s each on 32 vCPUs (AMD EPYC, Intel Xeon).", "single points with a core hole in VASP, in PBEsol, then r²SCAN, 2 runs (264 atoms): 682 to 1,126 s each on 32 vCPUs (AMD EPYC)."]}